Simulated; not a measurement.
{"formula": "Re4Si7", "space_group": "Cm", "property": "Seebeck coefficient against doping and temperature", "of": {"carriers": "electrons"}, "method": {"name": "Boltzmann equation at a constant relaxation time, on HSE06's bands with spin–orbit coupling, as our own script fitted them to its levels and r²SCAN's", "program": "The DFT code and BoltzTraP2 26.3.1", "known_error": "In our tests on five undoped semimetals at 300 K, it had the wrong sign in two, and missed the measured coefficients by 8 to 79 μV/K, while it gave another, Fe₂VAl, a false gap of about 1 eV. In later tests with the DFT code on ScAs and WSi₂, whose bands overlap by over 1 eV, it had the right signs, and missed their small coefficients by up to 7 μV/K. In our tests on 16 doped crystals with gaps under 1 eV in r²SCAN, it missed 66 measured coefficients by 20 μV/K in the median, and nine in ten by under 70."}, "notes": ["BoltzTraP2 interpolated the bands from 489 k-points that symmetry leaves distinct, and misses further points near the edges by about 2 meV.", "In an intermetallic compound of a transition metal, HSE06 can make the gap far too wide.", "The undoped values hang on the gap, and the coefficient above all on the assumption that electrons and holes have the same relaxation time. At 300 K they hold only for a perfect crystal, since a real one's defects can outnumber so few carriers.", "Each mass is that of one parabolic band with as many electrons and the same conductivity or Seebeck coefficient. Those are of the electrons alone, and count the undoped crystal's own among them.", "The values without an axis are for grains of all orientations side by side. In so low a symmetry the axes are the conductivity's principal ones, which are found anew at each doping and temperature.", "While one sign of carrier conducts, the coefficient depends on how the relaxation time changes with energy, and not on its length. The second set of values has scattering in proportion to the density of states, which in doped crystals missed measurements by more, nearly always falling short, and sometimes had the wrong sign.", "Doping only moves the Fermi level in the static crystal's bands, which is crude at 10²¹ per cm³. Phonon drag and polarons are left out, and whether the crystal can be so doped or so heated isn't calculated."], "caution": "Some of these results are doubtful; see the notes after them.", "values": {"net_doping_per_cm3": [1e+18, 1e+19, 1e+20, 1e+21], "seebeck_coefficient_microvolt_per_K": {"300 K": [-431, -247, -106, -17], "600 K": [-28, -286, -184, -57], "900 K": [0, -85, -221, -94]}, "seebeck_coefficient_with_scattering_by_density_of_states_microvolt_per_K": {"300 K": [-350, -181, -43, -10], "600 K": [64, -172, -98, -27], "900 K": [63, 11, -123, -49]}, "seebeck_coefficient_by_axis_microvolt_per_K": {"best conducting": {"300 K": [-437, -248, -109, -23], "600 K": [101, -356, -189, -65], "900 K": [102, -258, -244, -101]}, "second": {"300 K": [-422, -246, -106, -23], "600 K": [175, -224, -170, -63], "900 K": [179, -76, -184, -99]}, "third": {"300 K": [-426, -249, -98, 11], "600 K": [-428, -203, -188, -23], "900 K": [-381, 104, -203, -64]}}, "conductivity_over_relaxation_time_1e18_per_ohm_m_s": {"300 K": [0.077, 0.75, 6.9, 40], "600 K": [0.42, 0.77, 6.2, 38], "900 K": [1.8, 1.8, 5.6, 38]}, "conductivity_over_relaxation_time_by_axis_1e18_per_ohm_m_s": {"best conducting": {"300 K": [0.12, 1.2, 11, 72], "600 K": [0.51, 1.2, 10, 70], "900 K": [2.0, 1.9, 9.3, 69]}, "second": {"300 K": [0.065, 0.63, 5.8, 25], "600 K": [0.38, 0.68, 5.0, 24], "900 K": [1.9, 1.9, 4.2, 23]}, "third": {"300 K": [0.042, 0.42, 3.7, 22], "600 K": [0.36, 0.47, 3.4, 21], "900 K": [1.4, 1.7, 3.3, 21]}}, "undoped_seebeck_coefficient_microvolt_per_K": {"300 K": 132, "600 K": 37, "900 K": 9}, "undoped_seebeck_coefficient_with_scattering_by_density_of_states_microvolt_per_K": {"300 K": 270, "600 K": 105, "900 K": 68}, "undoped_seebeck_coefficient_by_axis_microvolt_per_K": {"best conducting": {"300 K": 322, "600 K": 160, "900 K": 110}, "second": {"300 K": 341, "600 K": 226, "900 K": 186}, "third": {"300 K": -614, "600 K": -443, "900 K": -384}}, "undoped_conductivity_over_relaxation_time_1e18_per_ohm_m_s": {"300 K": 0.012, "600 K": 0.42, "900 K": 1.8}, "undoped_conductivity_over_relaxation_time_by_axis_1e18_per_ohm_m_s": {"best conducting": {"300 K": 0.017, "600 K": 0.54, "900 K": 2.0}, "second": {"300 K": 0.011, "600 K": 0.42, "900 K": 1.9}, "third": {"300 K": 0.0073, "600 K": 0.3, "900 K": 1.4}}, "undoped_carriers_of_each_sign_per_cm3": {"300 K": 5.7e+16, "600 K": 2.7e+18, "900 K": 1.4e+19}, "fermi_level_above_the_conduction_band_bottom_eV": {"300 K": [-0.06, 0.01, 0.11, 0.32], "600 K": [-0.13, -0.06, 0.08, 0.32], "900 K": [-0.14, -0.12, 0.02, 0.3]}, "conductivity_mass_in_electron_masses": {"300 K": [0.37, 0.37, 0.41, 0.71], "600 K": [0.42, 0.42, 0.45, 0.74], "900 K": [0.5, 0.5, 0.52, 0.75]}, "seebeck_mass_in_electron_masses": {"300 K": [0.65, 0.67, 0.83, 0.56], "600 K": [0.81, 0.82, 0.9, 0.96], "900 K": [0.92, 0.92, 0.96, 1.1]}, "highest_power_factor_over_relaxation_time_1e10_W_per_m_K2_s": {"300 K": 9.2, "600 K": 23, "900 K": 37}, "doping_at_that_power_factor_per_cm3": {"300 K": 2e+20, "600 K": 2e+20, "900 K": 4e+20}, "seebeck_coefficient_at_that_power_factor_microvolt_per_K": {"300 K": -77, "600 K": -137, "900 K": -148}, "with_a_coefficient_of_at_least_100_microvolt_per_K": {"highest_power_factor_over_relaxation_time_1e10_W_per_m_K2_s": {"300 K": 8.1}, "doping_at_that_power_factor_per_cm3": {"300 K": 1e+20}, "seebeck_coefficient_at_that_power_factor_microvolt_per_K": {"300 K": -101}}, "gap_of_these_bands_eV": 0.25}, "structure": {"cell": {"a": 23.149, "b": 3.141, "c": 8.287, "beta": 92.82}, "sites": [["Re", "2a", 0, 0, 0], ["Re", "2a", 0.1161, 0, 0.8585], ["Re", "2a", 0.2455, 0, 0.7395], ["Re", "2a", 0.3711, 0, 0.6078], ["Re", "2a", 0.4972, 0, 0.4774], ["Re", "2a", 0.6223, 0, 0.3676], ["Re", "2a", 0.7462, 0, 0.2566], ["Re", "2a", 0.8706, 0, 0.1137], ["Si", "2a", 0.0381, 0, 0.2838], ["Si", "2a", 0.0774, 0, 0.5743], ["Si", "2a", 0.1728, 0, 0.1298], ["Si", "2a", 0.2035, 0, 0.4497], ["Si", "2a", 0.3287, 0, 0.3127], ["Si", "2a", 0.3414, 0, 0.8926], ["Si", "2a", 0.4528, 0, 0.1852], ["Si", "2a", 0.5301, 0, 0.7793], ["Si", "2a", 0.5823, 0, 0.0718], ["Si", "2a", 0.6634, 0, 0.6761], ["Si", "2a", 0.7597, 0, 0.9702], ["Si", "2a", 0.7896, 0, 0.5454], ["Si", "2a", 0.9157, 0, 0.4161], ["Si", "2a", 0.9227, 0, 0.797]], "relaxed_in": "r²SCAN", "starting_structure": "a calculated one from the Materials Project"}, "ground_state": {"method": "r²SCAN", "program": "dft", "energy_above_hull_meV_per_atom": 0, "magnetic_order": "none"}, "notes_on_the_results": {"notes": ["The bands are r²SCAN's, corrected by a fit to HSE06's own levels at 51 k-points. Near the edges the fit misses a point that is left out of it by about 14 meV, on average.", "The bands have a gap of 0.25 eV, against an overlap of 0.06 eV in r²SCAN with spin–orbit coupling. HSE06 was made self-consistent on a thin k-mesh, which can widen a narrow gap by about 0.05 eV.", "Within 0.3 eV of their bottom, the conduction bands have minima at a point near k = (0.99, 0.14, 0) (2 valleys, in one spin–orbit branch), at a point near k = (0.99, 0.14, 0) (2 valleys, in one spin–orbit branch, 0.02 eV higher) and at Γ (one valley, 0.17 eV higher). Here k is in the reciprocal axes of the conventional cell. Valleys with a barrier of under 15 meV between them count as one. Where the coupling parts the spins, a valley that is named for a point may lie beside it.", "If the real crystal has a gap, even HSE06 may leave it too narrow or closed, since the structure was relaxed without one, which can move the bonds that set it.", "The undoped crystal's own electrons and holes change the coefficient by 10 μV/K or more up to 10¹⁹ per cm³ at 600 K and up to 10²⁰ at 900 K, and the second set's often at heavier doping and lower temperature too. Those values hang on the gap, and on giving electrons and holes the same relaxation time.", "The highest power factor is sought among the dopings of 10¹⁷ to 10²¹ per cm³ that give the coefficient the carriers' own sign, and leave the Fermi level within 0.5 eV of the gap. At 300 K its coefficient is under 100 μV/K in size, so the carriers' own conduction of heat would leave a poor thermoelectric.", "The remaining notes are on the crystal's structure and ground state.", "Learned potentials relaxed some other structures of this formula and put them higher, and DFT didn't calculate them, so one may still be lower.", "The ground state's bands, in r²SCAN, touch or overlap only slightly, and that functional can close a real gap."]}, "run_times": {"this_property": ["r²SCAN+SOC single point with band energies, 11 runs (22 atoms, 225 k-points): from 48 s (bands at 13 k-points) to 4.4 min (bands at 66 k-points) on 16 vCPUs, summing to 27 min.", "Gaussian-process model of a hybrid's correction to the bands, 4 runs: 2 to 3 s each on 4 vCPUs (Intel Xeon), summing to 11 s.", "HSE06+SOC single point with band energies, 6 runs (22 atoms, 20 k-points, light settings): from 1.8 min (bands at 6 k-points) to 10 min (bands at 9 k-points) on 32 vCPUs, summing to 29 min.", "BoltzTraP2, band interpolation and Boltzmann transport (22 atoms, 16 bands, 489 irreducible k-points): 23 s on 4 vCPUs (Intel Xeon).", "BoltzTraP2, band interpolation and search for valleys (22 atoms, 16 bands, 489 irreducible k-points): 20 s on 4 vCPUs (Intel Xeon).", "Together these used 23 vCPU-hours."]}}